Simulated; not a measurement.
{"formula": "Li2AgNpO6", "space_group": "C2/m", "property": "spin–orbit splittings at the band edges", "method": {"name": "r²SCAN with spin–orbit coupling", "program": "dft", "known_error": "In our tests on 11 semiconductors with no atom heavier than tellurium, r²SCAN's split-off energies were typically 5% under the measured ones (in Carrier and Wei, arXiv:cond-mat/0403409), while its gaps are usually too narrow, and its spin splittings have had only one test against measurement (Sakano et al., arXiv:1205.3005)."}, "notes": ["The bands, and so the gap, were made self-consistent with spin–orbit coupling, with no atom moved.", "The crystal has an inversion, which with time reversal keeps every level twofold, so no band's spins are split.", "Coordinates of k are in the reciprocal axes of the conventional cell.", "The remaining notes are on the crystal's structure and ground state.", "Where empty 5f levels set the gap, that in r²SCAN can be far narrower than a hybrid functional's, and we haven't tested it against measurement."], "caution": "Some of these results are doubtful; see the notes after them.", "structure": {"cell": {"a": 9.939, "b": 5.503, "c": 4.961, "beta": 113.62}, "sites": [["Li", "4i", 0.2574, 0, 0.8629], ["Ag", "2a", 0, 0, 0], ["Np", "2d", 0, 0.5, 0.5], ["O", "4i", 0.3264, 0, 0.5428], ["O", "8j", 0.0969, 0.2418, 0.8401]], "relaxed_in": "r²SCAN", "starting_structure": "a calculated one from the Alexandria database"}, "values": {"r²SCAN_gap_without_the_coupling_eV": 0.51, "r²SCAN_gap_with_the_coupling_eV": 0.46, "valence_top_at": "zone-boundary point k = (0.5, 0.5, 0)", "conduction_bottom_at": "near k = (0.65, 0, −0.49)", "valence_spin_splitting_meV": 0, "valence_spin_splitting_coefficient_α_eV_Å": 0, "conduction_spin_splitting_meV": 0, "conduction_spin_splitting_coefficient_α_eV_Å": 0}, "ground_state": {"method": "r²SCAN", "program": "dft", "energy_above_hull_meV_per_atom": 72, "magnetic_order": "none"}, "notes_on_the_results": {"notes": ["Without the coupling, neither edge is a threefold level that lies clear of the other bands, so no split-off energy is given."]}, "run_times": {"this_property": ["r²SCAN+SOC single point with band energies (10 atoms, 135 k-points, with a search for the band edges over many further k-points): 83 s on 16 vCPUs (Intel Xeon)."]}}